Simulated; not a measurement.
{"formula": "NH4CsF2", "space_group": "Pnma", "property": "relaxed structure and formation energy", "method": {"name": "r²SCAN", "program": "dft", "known_error": "On compounds other than oxides and halides in our tests, it missed measured formation enthalpies by 0.06 eV per atom and volumes by 1.6% on average. Its competing phases and elements may have used one too. Put on one zero, their energies agreed within 0.13 meV per atom in nine of ten, but about one magnetic run in fifty ended in another state."}, "notes": ["A learned potential took the relaxation's first steps, and DFT finished it. No distortion of lower symmetry was looked for, except any that an order of spins or orbitals brings, so the crystal may be unstable against one.", "The hull is built from a list of measured and predicted phases of these elements, in the same method. Most of those were relaxed by a learned potential and then loosely by DFT, which in a few left the potential's cell as it was.", "The formation energy leaves out zero-point energy, which matters with so much hydrogen, and in our tests those of compounds rich in N–H bonds lay 0.06 to 0.19 eV per atom below their measured enthalpies.", "A label such as H1 counts that element's sites, in the structure's order.", "The formation energy is relative to bcc Cs, N₂ molecules, H₂ molecules and F₂ molecules.", "Our list of phases has no other structure of this formula, so none was compared.", "The gap in r²SCAN is typically 20 to 30% too narrow, by our tests."], "values": {"formation_energy_eV_per_atom": -1.421, "energy_above_hull_meV_per_atom": 0, "cohesive_energy_eV_per_atom": 3.49, "band_gap_eV": 6.46, "gap_is_direct": false, "least_direct_gap_eV": 6.58, "density_g_per_cm3": 3.1, "volume_Å3_per_atom": 12.67, "magnetic_order": "none", "dimensions_of_bonding": 3, "is_polar": false, "nearest_neighbours_Å": {"N–H": 1.03, "H–F": 1.57, "Cs–F": 3.02}, "neighbours": {"Cs": "7 F at 3.02 to 3.18 Å", "N": "4 H (1 at 1.03 and 3 at 1.05 Å)", "H1 and H3": "1 N at 1.05 Å, facing 1 F at 1.57 to 1.62 Å (N–H···F 167 to 177°)", "H2": "1 N at 1.03 Å, facing 1 F at 1.76 Å (N–H···F 150°)", "F1": "1 H at 1.57 Å (bonded to another atom) and 4 Cs (2 at 3.06 and 2 at 3.14 Å)", "F2": "2 H at 1.62 Å (bonded to other atoms) and 3 Cs (2 at 3.02 and 1 at 3.18 Å)"}, "lowest_mixture_of_other_formulas": [{"formula": "NH4F", "space_group": "P6_3mc", "share_of_atoms": 0.75, "formation_energy_eV_per_atom": -0.933, "structure_is_from": "the Materials Project"}, {"formula": "CsF", "space_group": "Fm-3m", "share_of_atoms": 0.25, "formation_energy_eV_per_atom": -2.856, "structure_is_from": "the Materials Project"}], "energy_above_that_mixture_meV_per_atom": -7}, "structure": {"cell": {"a": 7.189, "b": 4.139, "c": 13.622}, "sites": [["Cs", "4c", 0.1084, 0.25, 0.1444], ["N", "4c", 0.3574, 0.25, 0.8934], ["H", "4c", 0.2658, 0.25, 0.8331], ["H", "4c", 0.4895, 0.25, 0.8639], ["H", "8d", 0.1698, 0.545, 0.4361], ["F", "4c", 0.1365, 0.25, 0.7398], ["F", "4c", 0.2593, 0.25, 0.4984]], "relaxed_in": "r²SCAN", "before_relaxation": {"source": "a calculated one from the Materials Project", "space_group": "Pnma", "cell": {"a": 7.388, "b": 4.202, "c": 13.746}, "sites": [["Cs", "4c", 0.1103, 0.25, 0.1437], ["N", "4c", 0.3594, 0.25, 0.8922], ["H", "4c", 0.2669, 0.25, 0.8328], ["H", "4c", 0.488, 0.25, 0.8618], ["H", "8d", 0.1669, 0.5452, 0.4349], ["F", "4c", 0.1353, 0.25, 0.7423], ["F", "4c", 0.2553, 0.25, 0.4948]]}}, "notes_on_the_results": {"notes": ["The relaxed crystal is itself among the listed phases, one from the Materials Project, and the Materials Project or the COD lists a sample in its space group.", "No moments survive from a start with parallel spins.", "The band gap is indirect, from a point near k = (0.03, 0.43, 0) to Γ. The least direct gap lies at Γ. Here k is in the reciprocal axes of the conventional cell."]}, "run_times": {"relaxation_and_ground_state": ["The learned potential PET-MAD, first guess at the structure, which DFT may not use (32 atoms): 22 s on 4 vCPUs (AMD EPYC).", "r²SCAN single point (32 atoms, 24 k-points, spin-polarised): 18 s on 4 vCPUs (AMD EPYC).", "r²SCAN relaxation, 2 runs (32 atoms): 7 s (96 k-points, 2 steps) and 11 s (24 k-points, 9 steps) on 16 vCPUs (AMD EPYC).", "r²SCAN single point with band energies, 2 runs (32 atoms, 24 k-points): 6 s (bands at 19 k-points) and 11 s (bands at 72 k-points) on 16 vCPUs (AMD EPYC).", "Together these used 12 vCPU-minutes."]}}